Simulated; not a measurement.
{"formula": "Zn2P2S6", "space_group": "C2/m", "property": "surface energy and band edges", "of": {"face": "(0 0 1)", "termination": "3 S, with P at 0.50 Å beneath it as cut"}, "method": {"name": "r²SCAN+rVV10 on a slab, with HSE06 for the band edges that are marked so", "program": "dft", "known_error": "In our tests on ten faces, ionisation energies were on average 0.4 eV off in HSE06 and 0.8 in r²SCAN, and up to 1.1 and 1.7 too low (MgO), and seven faces' affinities 0.3 and 0.4 eV off on average, and up to 0.9 and 1.2; the surface energy is untested."}, "notes": ["Layers, chains or molecules can stay where the learned potential left them, with forces under the limit, so the outer atoms' moves are unsure.", "The cut breaks no bond between nearest neighbours.", "The slab is bare and stoichiometric. A learned potential (PET-OMat) chose its cut and starting positions, from which r²SCAN+rVV10 relaxed it, with its middle held. A reconstruction may have been missed.", "The remaining notes are on the crystal's structure and ground state.", "The gap in r²SCAN+rVV10 is typically 20 to 30% too narrow, by our tests."], "values": {"surface_energy_J_per_m2": 0.14, "cleavage_energy_meV_per_A2": 18.0, "ionisation_energy_eV": 6.31, "electron_affinity_eV": 3.81, "ionisation_energy_hse06_eV": 6.72, "electron_affinity_hse06_eV": 3.54, "gap_at_face_eV": 2.51, "tensile_surface_stress_averaged_over_directions_N_per_m": 0.0, "outer_atoms_move_out_from_slab_middle_A": {"S": 0.01}}, "structure": {"cell": {"a": 5.946, "b": 10.297, "c": 6.758, "beta": 106.93}, "sites": [["Zn", "4g", 0, 0.1674, 0], ["P", "4i", 0.4434, 0, 0.8303], ["S", "4i", 0.2505, 0, 0.2462], ["S", "8j", 0.2474, 0.3345, 0.2474]], "relaxed_in": "r²SCAN+rVV10", "starting_structure": "a calculated one from the Materials Project", "slab": {"atoms": 30, "thickness_A": 19.4, "surface_cell": {"a": 5.95, "b": 5.95, "gamma": 120.0}}}, "ground_state": {"method": "r²SCAN+rVV10", "program": "dft", "energy_above_hull_meV_per_atom": 0, "magnetic_order": "none"}, "run_times": {"this_property": ["The learned potential PET-OMat, first guess at the structure, which DFT may not use (10 atoms): 9 s on 4 vCPUs (Intel Xeon).", "The learned potential PET-OMat, screening and relaxations of candidate slabs, 3 runs (at most 128 atoms): from 50 s (1 face) to 5.5 min (14 faces) on 16 vCPUs (AMD EPYC), summing to 8.4 min.", "r²SCAN+rVV10 relaxation in a fixed cell, 2 runs (9 k-points, cell with vacuum): 17 s (20 atoms, 4 steps) and 17 s (30 atoms, 2 steps) on 4 vCPUs (Intel Xeon 6975P-C).", "r²SCAN+rVV10 single point, 2 runs: 7 s (10 atoms, 4×4×4 k-mesh) and 15 s (20 atoms, 16 k-points, cell with vacuum) on 4 vCPUs (Intel Xeon 6975P-C).", "r²SCAN+rVV10 single point, 2 runs (cell with vacuum): 3 s (20 atoms, 9 k-points) and 7 s (30 atoms, 16 k-points) on 16 vCPUs (AMD EPYC).", "r²SCAN+rVV10 single point with band energies, 3 runs (cell with vacuum): from 22 s (30 atoms, 16 k-points, bands at 24 k-points) to 83 s (50 atoms, 12 k-points, bands at 29 k-points) on 16 vCPUs (Intel Xeon), summing to 2.9 min.", "HSE06 single point with band energies (10 atoms, 48 k-points, bands at 6 k-points): 11 s on 16 vCPUs (AMD EPYC).", "r²SCAN+rVV10 single point with band energies, 2 runs (10 atoms, bands at 1 k-point): 5 s (48 k-points) and 9 s (36 k-points) on 4 vCPUs (Intel Xeon).", "HSE06 single point (20 atoms, 9 k-points, cell with vacuum): 63 s on 16 vCPUs (AMD EPYC).", "r²SCAN+rVV10 relaxation in a fixed cell, 4 runs (9 k-points, cell with vacuum): from 16 s (40 atoms, 4 steps) to 53 s (30 atoms, 8 steps) on 16 vCPUs (Intel Xeon), summing to 2.0 min.", "r²SCAN+rVV10 single point, 5 runs (cell with vacuum): from 12 s (30 atoms, 6 k-points) to 20 s (50 atoms, 12 k-points) on 16 vCPUs (Intel Xeon), summing to 81 s.", "r²SCAN+rVV10 single point, 3 runs: from 9 s (10 atoms, 60 k-points) to 29 s (30 atoms, 6 k-points, cell with vacuum) on 4 vCPUs (Intel Xeon), summing to 48 s.", "HSE06 single point, 2 runs (30 atoms, 6 k-points, cell with vacuum): 32 to 48 s each on 16 vCPUs (Intel Xeon).", "Together these used 4.8 vCPU-hours.", "These runs were for 3 cuts of its faces together."]}}